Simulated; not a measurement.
{"series": "A free film of a compound in the phase tetragonal (P4₂/nmc) with (100) faces, 8 layers of cations thick, at its crystal's own lattice, bare", "what_changes": "the compound", "about": "These values are gathered from the members' own records, and the series may have further members that aren't given here. A pair of members is compared in the methods that have both. The methods disagree on it if two put it in opposite orders, each by more than any stated margin, and it's otherwise too close to tell if one is within that margin. Signs are counted likewise. A percentage is null where the mean size is within the margin. Agreement between methods doesn't show that they're right.", "quantities": [{"quantity": "the film's energy over the compound's usual crystal, in meV per cation", "methods_and_checks": ["Single points, in VASP unless another code is named, on r²SCAN+rVV10 structures that the learned potential PET-MAD searched, at 0 K with static nuclei. One-shot HSE06 is HSE06's energy and levels on r²SCAN+rVV10's orbitals, without self-consistency. r²SCAN+rVV10's bare surface energies, as means over Wulff shapes, against 17 measured on oxides, nearly all by calorimetry on powders: 28% off on average (our mark is 25%), and 7 are too large in size; the changes between them are 79% off (mark 50%), and 37 of 49 go the right way. This missed our marks. The measurements disagree too: monoclinic ZrO2 has 3.45 J/m² by its heat of solution (Radha et al., 2009), and 1.93 by that of adsorbing water (Drazin and Castro, 2015). r²SCAN+rVV10's shifts of the outer atoms, against 18 from diffraction on TiO2, Al2O3, MgO and ZnO: 64% off on average (our mark is 40%), and 12 are too large in size; 16 of 18 have the right sign. This missed our marks. A search with twice the effort, from another seed, found a lower form, by over 0.02 J/m², in 0 of 40 bare films that keep their phase. The largest gain was 0.00 J/m², or 0% of their mean surface energy. The records give the forms so found, but a film with no such start may have missed as much."], "members": [{"member": "HfO2", "note": "It has left its phase, as it was cut.", "r²SCAN+rVV10": 598.8, "r²SCAN": 533.5, "PBEsol": 487.6, "LDA": 542.7, "one-shot HSE06": 492.9, "HSE06": 490.1}, {"member": "ZrO2", "note": "It has left its phase, as it was cut.", "r²SCAN+rVV10": 522.7, "r²SCAN": 462.7, "PBEsol": 427.0, "LDA": 481.2, "one-shot HSE06": 436.6, "HSE06": 435.0}, {"member": "Hf0.5Zr0.5O2", "note": "A film that we count as having left this phase is 0.30 J/m² lower in r²SCAN+rVV10. Any faces with which it leaves its phase are passed over, so its faces needn't be those that it has at other thicknesses.", "r²SCAN+rVV10": 644.7, "r²SCAN": 590.0, "PBEsol": 555.1, "LDA": 614.6, "one-shot HSE06": 572.2, "HSE06": 570.9}], "agreement": {"margin": 3.0, "all methods": {"on_each_member's_sign": {"agree": 3, "disagree": 0}, "on_each_pair's_order": {"agree": 3, "disagree": 0}}, "r²SCAN against r²SCAN+rVV10": {"on_each_member's_sign": {"agree": 3, "disagree": 0}, "on_each_pair's_order": {"agree": 3, "disagree": 0}, "mean_difference": -60.0, "mean_absolute_difference_as_percent_of_the_mean_size": 10.2, "mean_absolute_difference_in_changes_between_members_as_percent_of_their_mean_size": 8.7}, "PBEsol against r²SCAN+rVV10": {"on_each_member's_sign": {"agree": 3, "disagree": 0}, "on_each_pair's_order": {"agree": 3, "disagree": 0}, "mean_difference": -98.8, "mean_absolute_difference_as_percent_of_the_mean_size": 16.8, "mean_absolute_difference_in_changes_between_members_as_percent_of_their_mean_size": 17.7}, "LDA against r²SCAN+rVV10": {"on_each_member's_sign": {"agree": 3, "disagree": 0}, "on_each_pair's_order": {"agree": 3, "disagree": 0}, "mean_difference": -42.6, "mean_absolute_difference_as_percent_of_the_mean_size": 7.2, "mean_absolute_difference_in_changes_between_members_as_percent_of_their_mean_size": 21.3}, "one-shot HSE06 against r²SCAN+rVV10": {"on_each_member's_sign": {"agree": 3, "disagree": 0}, "on_each_pair's_order": {"agree": 3, "disagree": 0}, "mean_difference": -88.2, "mean_absolute_difference_as_percent_of_the_mean_size": 15.0, "mean_absolute_difference_in_changes_between_members_as_percent_of_their_mean_size": 27.4}, "HSE06 against r²SCAN+rVV10": {"on_each_member's_sign": {"agree": 3, "disagree": 0}, "on_each_pair's_order": {"agree": 3, "disagree": 0}, "mean_difference": -90.1, "mean_absolute_difference_as_percent_of_the_mean_size": 15.3, "mean_absolute_difference_in_changes_between_members_as_percent_of_their_mean_size": 28.6}}}, {"quantity": "the film's gap, in eV", "methods_and_checks": ["Single points, in VASP unless another code is named, on r²SCAN+rVV10 structures that the learned potential PET-MAD searched, at 0 K with static nuclei. One-shot HSE06 is HSE06's energy and levels on r²SCAN+rVV10's orbitals, without self-consistency. The crystals' ionisation energies in HSE06, one-shot or self-consistent, against 9 from photoemission on oxides and GaN: 7% off on average (our mark is 10%), and 3 are too large in size; the changes between them are 71% off (mark 50%), and 24 of 27 go the right way. This missed our marks. A search with twice the effort, from another seed, found a lower form, by over 0.02 J/m², in 0 of 40 bare films that keep their phase. The largest gain was 0.00 J/m², or 0% of their mean surface energy. The records give the forms so found, but a film with no such start may have missed as much. One-shot gaps are wider than self-consistent ones by 10% in TiO2, 32% in CeO2, and within 5% of them in our other compounds that had both."], "members": [{"member": "HfO2", "note": "It has left its phase, as it was cut.", "r²SCAN+rVV10": 4.26, "one-shot HSE06": 5.45, "HSE06": 5.31}, {"member": "ZrO2", "note": "It has left its phase, as it was cut.", "r²SCAN+rVV10": 4.02, "one-shot HSE06": 5.2, "HSE06": 5.1}, {"member": "Hf0.5Zr0.5O2", "note": "A film that we count as having left this phase is 0.30 J/m² lower in r²SCAN+rVV10. Any faces with which it leaves its phase are passed over, so its faces needn't be those that it has at other thicknesses.", "r²SCAN+rVV10": 3.65, "one-shot HSE06": 4.87, "HSE06": 4.75}], "agreement": {"margin": 0.05, "all methods": {"on_each_member's_sign": {"agree": 3, "disagree": 0}, "on_each_pair's_order": {"agree": 3, "disagree": 0}}, "one-shot HSE06 against r²SCAN+rVV10": {"on_each_member's_sign": {"agree": 3, "disagree": 0}, "on_each_pair's_order": {"agree": 3, "disagree": 0}, "mean_difference": 1.2, "mean_absolute_difference_as_percent_of_the_mean_size": 30.1, "mean_absolute_difference_in_changes_between_members_as_percent_of_their_mean_size": 6.6}, "HSE06 against r²SCAN+rVV10": {"on_each_member's_sign": {"agree": 3, "disagree": 0}, "on_each_pair's_order": {"agree": 3, "disagree": 0}, "mean_difference": 1.08, "mean_absolute_difference_as_percent_of_the_mean_size": 27.1, "mean_absolute_difference_in_changes_between_members_as_percent_of_their_mean_size": 8.2}}}]}